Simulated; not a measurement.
{"formula": "K3(B12H12)I", "space_group": "R-3m", "property": "relaxed structure and formation energy", "method": {"name": "r²SCAN", "program": "dft", "known_error": "On compounds other than oxides and halides in our tests, it missed measured formation enthalpies by 0.06 eV per atom and volumes by 1.6% on average. Its competing phases and elements may have used one too. Put on one zero, their energies agreed within 0.13 meV per atom in nine of ten, but about one magnetic run in fifty ended in another state."}, "notes": ["The values with spin–orbit coupling rest on a further run, with no atom moved. All the others leave it out.", "The hull is built from a list of measured and predicted phases of these elements, in the same method. Most of those were relaxed by a learned potential and then loosely by DFT, which in a few left the potential's cell as it was.", "The formation energy leaves out zero-point energy, which matters with so much hydrogen.", "A label such as B1 counts that element's sites, in the structure's order.", "Our list of phases has no other structure of this formula, so none was compared.", "The gap in r²SCAN is typically 20 to 30% too narrow, by our tests.", "With spin–orbit coupling a gap in r²SCAN is usually too narrow, so it needn't be nearer the real one than the gap without."], "values": {"formation_energy_eV_per_atom": -0.496, "energy_above_hull_meV_per_atom": 6, "cohesive_energy_eV_per_atom": 4.29, "band_gap_eV": 5.3, "gap_is_direct": false, "least_direct_gap_eV": 5.34, "density_g_per_cm3": 1.91, "volume_Å3_per_atom": 11.99, "magnetic_order": "none", "formation_energy_with_spin_orbit_eV_per_atom": -0.495, "band_gap_with_spin_orbit_eV": 5.08, "least_direct_gap_with_spin_orbit_eV": 5.12, "dimensions_of_bonding": 3, "is_polar": false, "nearest_neighbours_Å": {"B–H": 1.2, "K–H": 2.94, "H–I": 3.32}, "neighbours": {"K": "10 H (4 at 2.94, 4 at 3.05 and 2 at 3.17 Å) and 2 I at 3.48 Å (I–K–I 180°)", "B1": "1 H at 1.20 Å and 5 B (4 at 1.77 and 1 at 1.78 Å)", "B2": "1 H at 1.20 Å and 5 B (2 at 1.77 and 3 at 1.78 Å)", "H1": "1 B at 1.20 Å and 2 K at 2.94 Å", "H2": "1 B at 1.20 Å and 3 K (2 at 3.05 and 1 at 3.17 Å)", "I": "6 H at 3.32 Å and 6 K at 3.48 Å"}, "shortest_distances_of_other_pairs_Å": {"K–B": 3.52}, "lowest_mixture_of_other_formulas": [{"formula": "K2B12H12", "space_group": "Fm-3", "share_of_atoms": 0.929, "formation_energy_eV_per_atom": -0.409, "structure_is_from": "the Materials Project"}, {"formula": "KI", "space_group": "Fm-3m", "share_of_atoms": 0.071, "formation_energy_eV_per_atom": -1.71, "structure_is_from": "the Materials Project"}], "energy_above_that_mixture_meV_per_atom": 6}, "measured": ["Measured at an unlisted temperature: a = 10.240 Å and c = 11.278 Å (Tiritiris and Schleid, Zeitschrift für anorganische und allgemeine Chemie 629, 1390, 2003; COD 1533622). The relaxed volume is 1.7% smaller. In the measured cell, the relaxed fractional coordinates put every atom but H within 0.02 Å of its measured place, and every H within 0.24 Å. A measured place of H is often rough, above all where it was found with X-rays, which hardly see H and put it too near the atom that it is bonded to.", "Measured: volume 12.19 Å³/atom (diffraction)."], "structure": {"cell": {"a": 10.193, "c": 11.193}, "sites": [["K", "9d", 0.5, 0, 0.5], ["B", "18h", 0.0579, 0.9421, 0.3801], ["B", "18h", 0.0939, 0.9061, 0.5285], ["H", "18h", 0.0989, 0.9011, 0.2951], ["H", "18h", 0.1605, 0.8395, 0.55], ["I", "3a", 0, 0, 0]], "relaxed_in": "r²SCAN", "before_relaxation": {"source": "a measured one from the Crystallography Open Database", "space_group": "R-3m", "cell": {"a": 10.24, "c": 11.278}, "sites": [["K", "9d", 0.5, 0, 0.5], ["B", "18h", 0.0575, 0.9425, 0.3806], ["B", "18h", 0.0933, 0.9067, 0.5286], ["H", "18h", 0.0943, 0.9057, 0.3077], ["H", "18h", 0.147, 0.853, 0.549], ["I", "3a", 0, 0, 0]]}}, "notes_on_the_results": {"notes": ["DFT reaches this structure both by itself and after a learned potential has taken the relaxation's first steps. No distortion of lower symmetry was looked for, except any that an order of spins or orbitals brings, so the crystal may be unstable against one.", "The formation energy is relative to bcc K, α-rhombohedral B, H₂ molecules and solid I₂.", "The relaxed crystal is itself among the listed phases, one from the Materials Project, and the Materials Project or the COD lists a sample in its space group.", "No moments survive from a start with parallel spins.", "The band gap is indirect, from the zone-boundary point k = (0.5, 0, 0.5) to Γ. The least direct gap lies at Γ. Here k is in the reciprocal axes of the conventional cell."]}, "run_times": {"relaxation_and_ground_state": ["The learned potential PET-MAD, first guess at the structure, which DFT may not use (28 atoms): 23 s on 4 vCPUs (AMD EPYC).", "r²SCAN single point, 3 runs (28 atoms): from 5 s (3×3×3 k-mesh) to 15 s (32 k-points, spin-polarised) on 4 vCPUs (AMD EPYC), summing to 32 s.", "r²SCAN relaxation, 4 runs (28 atoms): from 7 s (3×3×3 k-mesh, 6 steps) to 10 s (128 k-points, 2 steps) on 16 vCPUs (AMD EPYC), summing to 34 s.", "r²SCAN single point with band energies (28 atoms, 32 k-points, bands at 28 k-points): 7 s on 16 vCPUs (AMD EPYC).", "r²SCAN single point with band energies (28 atoms, 32 k-points, bands at 16 k-points): 11 s on 4 vCPUs (AMD EPYC).", "r²SCAN+SOC single point with band energies, 2 runs (28 atoms, 3×3×3 k-mesh): 6 s (bands at 8 k-points) and 9 s (with a search for the band edges over many further k-points) on 16 vCPUs (AMD EPYC).", "Together these used 19 vCPU-minutes."]}}